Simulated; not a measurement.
{"formula": "CsTlGeO4", "space_group": "P2_1/m", "property": "band gap", "method": {"name": "HSE06, without phonons or spin–orbit coupling, but for the values that name the coupling", "program": "dft", "known_error": "In our tests on 31 oxides and halides of Zn, Cd, Ga, In, Ge, Sn or Sb, HSE06's gap was nearly always narrower than the measured one, by 0.55 eV on average."}, "notes": ["HSE06's band edges were sought on its k-mesh, at points where the ground state's bands lie at or near their edges, and where its own levels pointed to a narrower gap. So a place that symmetry doesn't fix is usually taken from those bands, and is only rough.", "The change that spin–orbit coupling makes to the gap is from HSE06 made self-consistent with it.", "Coordinates of k are in the reciprocal axes of the conventional cell."], "structure": {"cell": {"a": 5.685, "b": 5.934, "c": 8.028, "beta": 108.91}, "sites": [["Cs", "2e", 0.2009, 0.25, 0.4369], ["Tl", "2e", 0.2978, 0.25, 0.9592], ["Ge", "2e", 0.7538, 0.25, 0.8512], ["O", "2e", 0.9283, 0.25, 0.7083], ["O", "2e", 0.9798, 0.25, 0.0602], ["O", "4f", 0.4652, 0.5267, 0.1683]], "relaxed_in": "r²SCAN", "starting_structure": "a calculated one from the Alexandria database"}, "values": {"band_gap_eV": 2.79, "gap_type": "indirect, but nearly direct", "valence_top_at": "near k = (0, 0.33, 0.5)", "conduction_bottom_at": "Γ", "least_direct_gap_eV": 2.81, "least_direct_gap_at": "Γ", "band_gap_with_spin_orbit_eV": 2.78, "gap_type_with_spin_orbit": "indirect", "least_direct_gap_with_spin_orbit_eV": 2.82}, "ground_state": {"method": "r²SCAN", "program": "dft", "energy_above_hull_meV_per_atom": 50, "band_gap_eV": 1.79, "band_gap_with_spin_orbit_eV": 1.8, "magnetic_order": "none"}, "run_times": {"this_property": ["HSE06 single point with band energies (14 atoms, 36 k-points, bands at 4 k-points): 39 s on 16 vCPUs (Intel Xeon).", "HSE06 single point (14 atoms, 18 k-points): 8 s on 16 vCPUs (AMD EPYC).", "HSE06+SOC single point (14 atoms, 18 k-points): 1.9 min on 16 vCPUs (Intel Xeon).", "Together these used 42 vCPU-minutes."]}}